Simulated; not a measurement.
{"property": "binding of a point defect to a dislocation", "host": "GaSb", "host_structure": "zinc-blende", "dislocation": "90° Shockley partial", "burgers_vector": "1/6⟨112⟩, 2.50 Å long", "line": "⟨110⟩", "glide_plane": "{111}", "core": "Ga core", "form": "glide set, with the double-period reconstruction", "defect": "B in place of Ga", "series": ["Substitutes for Ga, and its vacancy, at the 90° Shockley partial (Ga core; double period) in GaSb, by defect", "B in place of Ga at the dislocations of GaSb, by dislocation"], "definition": "The defect's energy in the perfect crystal less that at its best place found at the core, each over the same cell without it, so that a positive value means attraction. The defect is defined by the atoms added and removed, and may take any shape. The main value has the Fermi level at the middle of each method's own gap, and on each side the charge that HSE06 makes stable there, among those found. The cores' own bands keep their filling.", "cell": "A periodic cell of 576 atoms, 17.3 Å long along the line, has two straight dislocations of opposite sign, joined by a ribbon of intrinsic stacking fault. Each lies 21 Å from the nearest other, and the cell was strained to cancel its mean stress, except along the line. The two cores are chemically unlike, and can carry opposite charges, which shifts each one's electrostatic potential. One dislocation takes the defect.", "method": "Plane-wave PAW DFT in our DFT code, at 0 K, with no vibrations or spin–orbit coupling. Every run has a cutoff of 330 eV (the middle of its fade, and below the program's default for many elements), with our DFT code's larger frozen core for Sb, and Gaussian smearing of 0.01 eV. r²SCAN relaxed the structures, at its own lattice. The values in HSE06 and a dielectric-dependent r²SCAN hybrid (6.4% exact exchange, which is 1/ε∞ in r²SCAN) are single points on those. Each supercell's energy follows our DFT code's search for lower electronic states, magnetic ones included. The reference is a perfect supercell of 576 atoms with the same length along the line. Forces are under 0.02 eV/Å, at the k-point (¼, ¼, ¼). Charged cells have Kumagai and Oba's correction, with r²SCAN's static permittivity (a mean of 16.8), and the two cells are aligned by the potential at the atoms farthest from the cores. A charge counts only where our own test finds its carriers bound to the defect, and not spread through the cell or along a core. A carrier that only a hybrid's own relaxation would trap is missed.", "search": "At the core the learned potential PET-MAD made 64 relaxations, from unlike sites and from random leaps. At each charge of the main search another learned potential relaxed 44 starts. DFT relaxed 20 structures: the lowest of those and some sites picked for their strain or bonding, and at other charges its own lowest and some with a bond opened. The perfect crystal was searched likewise, with 3 in DFT.", "known_errors": "This kind of calculation missed its small check against measurements. In Si, r²SCAN binds neutral O 44% and neutral B 90% more strongly than measured, and neutral Au 53% more weakly, though measurements average over sites. A weaker check of sites, mostly against images of nitride alloys, passed with 9 of 10: in eight cases in GaN, AlN and diamond (four from one experiment) r²SCAN puts the solute on the observed side of the core, as its size alone would, and in GaN it picks the dislocation that gathers more Al, but not the one that gathers more Mg. Binding energies in other hosts, and the charge levels, are unchecked. In 15 repeats, a cell with 1.8 times the atoms changed r²SCAN's binding by 0.025 eV (3%) on average, and by up to 0.08 eV (20%) for a charged dopant in GaAs. In 5, a longer line changed it by 0.016 eV (1%) on average. In 29 random cases, two searches from different seeds, one twice as wide and neither with exchanges of atoms, gave main values within 0.05 eV in 25. For a vacancy and an interstitial in SiC they differed by 0.6 and 0.7 eV (19 and 66%). In 6 cases the energy at some charge differed by over 0.1 eV, so the other charges and the levels are less sure. On 67 bindings in 14 semiconductors, r²SCAN in VASP differed by 0.024 eV (2%) on average, and at most by 0.18 eV (43%), for Cu in InP. That leaves out five in which VASP ended in another spin state, and those in which it gave no value. In 58 tests of r²SCAN, PBEsol and RPBE on small cells, these settings gave forces within 0.5% of those at 600 eV with the default cores.", "doubts": ["Some of these results are doubtful; see the notes after them."], "charge": {"at_the_core": 0, "in_the_perfect_crystal": 0}, "binding_energy_eV": {"r²SCAN": 0.44, "HSE06": 0.46, "dielectric-dependent r²SCAN hybrid": 0.45}, "agreement": "All find attraction. They span 0.02 eV, or 4% of their mean size.", "by_charge": {"+2": {"r²SCAN at the core": "4 Sb at 2.31–2.34 Å, 0.0 μB, but not stable while the clean core is neutral, so the core itself may hold these carriers", "r²SCAN in the perfect crystal": "leaves holes in a band"}, "0": {"r²SCAN at the core": "4 Sb at 2.31–2.36 Å, 0.0 μB", "r²SCAN in the perfect crystal": "4 Sb at 2.37 Å, 0.0 μB", "binding_eV": {"r²SCAN": 0.44, "HSE06": 0.46}}, "−1": {"r²SCAN at the core": "probably leaves carriers on the other dislocation", "r²SCAN in the perfect crystal": "not calculated"}, "−2": {"r²SCAN at the core": "probably leaves carriers on the other dislocation", "r²SCAN in the perfect crystal": "leaves electrons in a band"}}, "charge_levels": {"about": "Transitions between the charges that count, in eV above the perfect crystal's valence edge, so with no shallow, hydrogen-like ones. HSE06 has only the charges that r²SCAN makes stable, or nearly so, in or near its gap, at the core or in the crystal. The core's are given only within the window in which the clean core stays neutral, as judged by the clean array's bands and by opening a bond to trap two carriers.", "r²SCAN": {"crystal's_gap": 0.42, "in_the_perfect_crystal": "none found", "window": [0.07, 0.37], "at_the_core": "none found", "binding_eV_with_the_Fermi_level_at_the_window's_ends": [0.44, 0.44]}, "HSE06": {"crystal's_gap": 0.78, "in_the_perfect_crystal": "none found", "window": [0.1, 0.68], "at_the_core": "none found", "binding_eV_with_the_Fermi_level_at_the_window's_ends": [0.46, 0.46]}}, "by_place": {"about": "r²SCAN's binding at each unlike place that it relaxed, with the charge 0 there and in the perfect crystal.", "columns": ["x from the core's middle (Å)", "y", "the clean site's volume (% over the crystal's)", "nearest atoms", "binding (eV)"], "rows": [[2.4, 3.8, -5.5, "4 Sb at 2.31–2.36 Å", 0.44], [-1.2, 3.8, -4.6, "4 Sb at 2.31–2.36 Å", 0.39], [2.4, 3.7, -3.0, "4 Sb at 2.34–2.36 Å", 0.21], [-0.8, 0.4, -4.4, "1 Ga + 3 Sb at 2.19–2.41 Å", 0.06], [10.1, -10.5, 0.1, "4 Sb at 2.37 Å", -0.01, "between the dislocations"], [-0.2, -3.4, 6.4, "4 Sb at 2.36–2.47 Å", -0.42]]}, "structures_in_r²SCAN": {"about": "Of the main states. Atoms are given in Å from the guest, with z along the line, and at the core y normal to {111}. The crystal's nearest neighbours are 2.66 Å apart. A Löwdin charge depends on its basis, and suits only a comparison of the two places.", "clean_core": {"period_ang": 8.67, "in_8.67_ang_of_line": {"rings_of_3_4_5_or_7_atoms": {"5": 4, "7": 8}, "atoms_without_their_four_usual_neighbours": {"Ga bonded to 1 Ga and 3 Sb": 4}}, "shortest_and_longest_bonds_ang": {"Ga–Sb": [2.61, 2.79], "Ga–Ga": [2.49, 2.5]}, "least_and_greatest_bond_angle_deg": [91, 135]}, "at_the_core": {"ang_from_the_core's_middle": 4.5, "side": "the extra half-plane's (compressed)", "clean_site's_Voronoi_volume_percent_over_the_crystal's": -5.5, "clean_site's_neighbours": {"Sb": 4}, "electron's_potential_energy_at_the_clean_site_over_the_far_atoms'_eV": 0.4, "nearest_atoms": "4 Sb at 2.31–2.36 Å", "ang_off_its_site": 0.03, "host_atoms_that_moved_over_0.3_bonds": 0, "Lowdin_charge_e": -0.64, "moment_added_to_the_cell_muB": 0.0, "atoms": ["B 0.00 0.00 0.00", "Sb 0.04 2.31 0.04", "Sb -2.15 -0.86 -0.10", "Sb 1.09 -0.82 -1.90", "Sb 1.00 -0.92 1.93", "Ga -1.63 -3.44 -0.77", "Ga 0.64 -3.44 -1.76", "Ga -1.16 3.33 -2.11", "Ga -3.56 -0.04 2.06", "Ga 3.54 -0.15 2.16", "Ga 2.48 3.34 0.05", "Ga 3.61 -0.08 -2.07", "Ga -1.16 3.37 2.17", "Ga -3.54 -0.05 -2.20", "Ga -0.01 -0.14 -4.25", "Ga -0.01 -0.14 4.26", "Ga 0.80 -3.63 2.21"]}, "in_the_perfect_crystal": {"nearest_atoms": "4 Sb at 2.37 Å", "ang_off_its_site": 0.0, "host_atoms_that_moved_over_0.3_bonds": 0, "Lowdin_charge_e": -0.61, "moment_added_to_the_cell_muB": 0.0, "relaxation_volume_from_the_cell's_pressure_ang3": -25.3, "atoms": ["B 0.00 0.00 0.00", "Sb 0.00 2.37 0.00", "Sb -2.23 -0.79 0.00", "Sb 1.12 -0.79 1.94", "Sb 1.12 -0.79 -1.94", "Ga -1.23 3.46 2.13", "Ga -1.23 3.46 -2.13", "Ga -3.67 0.00 2.13", "Ga -3.67 0.00 -2.13", "Ga 2.46 3.46 0.00", "Ga -2.44 -3.47 0.00", "Ga 1.22 -3.47 2.12", "Ga 3.68 0.00 2.12", "Ga 1.22 -3.47 -2.12", "Ga 3.68 0.00 -2.12", "Ga 0.00 0.00 4.26", "Ga 0.00 0.00 -4.26"]}}, "notes_on_the_results": {"doubts": ["Our DFT code warned of gap_may_close in HSE06 and the dielectric-dependent r²SCAN hybrid."]}, "run_times": ["r²SCAN relaxation of the host alone in the dipole's cell, with a search for lower electronic states, in our DFT code (576 atoms): 64 s on one H100.", "a search of a defect's sites and shapes, with the learned potential PET-MAD, 2 runs (576 atoms): 228 to 244 s each on 16 vCPUs (AMD EPYC, Intel Xeon).", "r²SCAN relaxation of the defect in the dipole's cell, with a search for lower electronic states, in our DFT code, 20 runs (576 atoms): 63 to 1,012 s each on one H100.", "relaxations with a learned potential, and not DFT, 7 runs (576 atoms): 5 to 7 s each on one shared H100.", "HSE06 single point of the defect in the dipole's cell, with a search for lower electronic states, in our DFT code, 2 runs (576 atoms): 131 to 135 s each on one H100.", "HSE06 single point of the host alone in the dipole's cell, with a search for lower electronic states, in our DFT code (576 atoms): 132 s on one H100.", "r²SCAN relaxation of carriers that the clean core traps, in the dipole's cell, with a search for lower electronic states, in our DFT code, 2 runs (576 atoms): 65 to 146 s each on one H100.", "HSE06 single point of carriers that the clean core traps, in the dipole's cell, with a search for lower electronic states, in our DFT code (576 atoms): 147 s on one H100.", "dielectric-dependent r²SCAN hybrid single point of the defect in the dipole's cell, with a search for lower electronic states, in our DFT code (576 atoms): 161 s on one H100.", "dielectric-dependent r²SCAN hybrid single point of the host alone in the dipole's cell, with a search for lower electronic states, in our DFT code (576 atoms): 180 s on one H100.", "r²SCAN relaxation of the host alone in the perfect supercell, with a search for lower electronic states, in our DFT code (576 atoms): 57 s on one H100.", "r²SCAN relaxation of the defect in the perfect supercell, with a search for lower electronic states, in our DFT code, 3 runs (576 atoms): 66 to 79 s each on one H100.", "HSE06 single point of the defect in the perfect supercell, with a search for lower electronic states, in our DFT code (576 atoms): 138 s on one H100.", "HSE06 single point of the host alone in the perfect supercell, with a search for lower electronic states, in our DFT code (576 atoms): 136 s on one H100.", "dielectric-dependent r²SCAN hybrid single point of the defect in the perfect supercell, with a search for lower electronic states, in our DFT code (576 atoms): 166 s on one H100.", "dielectric-dependent r²SCAN hybrid single point of the host alone in the perfect supercell, with a search for lower electronic states, in our DFT code (576 atoms): 161 s on one H100."]}